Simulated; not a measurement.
{"material": "monolayer MoTe₂ on Sn(100)", "family": "contacts to monolayer semiconductors", "design": {"channel": "MoTe2", "contact": "Sn", "face": null}, "system": "monolayer MoTe₂ on Sn(100)", "channel": "MoTe₂", "contact": "Sn", "contact_structure": "white tin", "contact_face": "(100)", "method": "One unstrained sheet on a slab of the contact, relaxed in r²SCAN+rVV10 by our DFT code, with 0.1 eV of Gaussian smearing, from a structure that the learned potential PET-MAD had chosen and relaxed. The Fermi level and the electrostatic potential are from r²SCAN+rVV10 single points in our DFT code. The work of separation is from r²SCAN+rVV10 single points on the whole and its two parts, in our DFT code. The free sheet's HSE06 band edges, from our DFT code, with corrections for spin–orbit coupling and the k-mesh from r²SCAN+rVV10 in VASP 6.6.1 (our patched build), are placed by the electrostatic potential at the sheet's innermost atoms. The values are the cells' weighted mean. The sheet can shift the work function even of this contact's underside, so that is taken from a single point on each bare slab, with the contact's atoms left in place, in r²SCAN+rVV10 in our DFT code. The change in the vacuum level is counted from that bare underside too, so it includes any change that the sheet makes by moving the contact's top atoms.", "check_against_measurements": {"summary": "Against published spectra of 18 monolayers on clean conductors (such as those of Bruix et al.), hole barriers were 0.20 eV off (root mean square, and 0.64 at worst), and the change from one channel to another 0.13 eV off, while three monolayer transistors' electron barriers (Xing et al. and Liu et al.) were 0.16 to 0.63 eV under the calculated ones. The change from one contact to another is much less sure: in those spectra it was 0.23 eV off, no better than predicting no change (0.20), and in devices, mostly of thicker flakes that were calculated as one sheet, it was 0.34 eV off against 0.42, a gain that rests on one laboratory's series, with only 5 of 14 large calculated changes measured at half their size or more. One more measured contact gave no result, as its relaxation didn't settle. A later comparison, with one spectrum each of MoSSe, WSSe, PtTe₂, phosphorene, arsenene and PbI₂ (such as that of Sakano et al.), was worse: their hole barriers were 0.38 eV off (0.73 for phosphorene), and a change of channel 0.41 eV, against 0.73 for predicting none. Beyond those, only the dichalcogenides of Mo and W, PtSe₂, InSe and GaSe were compared. The other properties, the metallic compounds and most of the other contacts weren't.", "properties": {"electron barrier": {"bar": "missed, with an error of 0.23 eV in a change of contact in spectra, against 0.20 for predicting no change, though it met the bar in devices and, over all the spectra, for a change of channel", "least_change_taken_as_resolved": "0.45 eV"}, "hole barrier": {"bar": "missed, with an error of 0.23 eV in a change of contact in spectra, against 0.20 for predicting no change, though it met the bar in devices and, over all the spectra, for a change of channel", "least_change_taken_as_resolved": "0.45 eV"}}, "failed": {"a barrier's change between two contacts, against spectra": "an error in a change of 0.23 eV, against a bar of 0.40 and 0.20 for predicting no change, though it beat that against devices"}}, "limits": "This is an ideal, clean and static contact to an undoped sheet, unlike a metal that is evaporated straight onto one. The free sheet's edges are moved rigidly, which leaves out the contact's screening of the gap and the mixing of their states. Barriers read from transistors can be far lower. Only pure Fe, Co and Ni have spin, and no charge density wave is looked for, though a contact's free top layer can relax into one. A thin slab's work function and the change in its vacuum level swing with its thickness, and the sheet can settle differently on each slab. Here the two slabs' changes are 0.23 eV apart (5.5% of the work function).", "definitions": "The electron barrier is the sheet's conduction edge less the Fermi level, and the hole barrier the Fermi level less its valence edge. The spacing is between the two facing planes of atoms. The work of separation parts the two without letting either relax.", "free_sheet": {"structure": "2H", "lattice_A": [3.539, 3.539], "ionisation_energy_eV": 5.079, "electron_affinity_eV": 3.703}, "values": {"electron_barrier_eV": 0.501, "hole_barrier_eV": 0.875, "work_function_of_slab_underside_eV": 4.197, "vacuum_level_change_on_adding_sheet_eV": 0.006, "rigid_work_of_separation_J_per_m2": 0.408, "spacing_between_outer_planes_A": 3.463}, "cells": [{"contact_thickness": "4 planes", "contact_strains": [0.0233, 0.0009], "area_A2": 151.83, "weight": 0.5, "values": {"electron_barrier_eV": 0.563, "hole_barrier_eV": 0.813, "work_function_of_slab_underside_eV": 4.146, "vacuum_level_change_on_adding_sheet_eV": 0.122, "rigid_work_of_separation_J_per_m2": 0.391, "spacing_between_outer_planes_A": 3.559}, "largest_force_eV_per_A": 0.009, "structure_from_learned_potential": {"cell_A": [[-10.616, -6.129, 0.0], [3.539, -12.259, 0.0], [0.0, 0.0, 29.658]], "symbols": ["Mo", "Te", "Te", "Mo", "Te", "Te", "Mo", "Te", "Te", "Mo", "Te", "Te", "Mo", "Te", "Te", "Mo", "Te", "Te", "Mo", "Te", "Te", "Mo", "Te", "Te", "Mo", "Te", "Te", "Mo", "Te", "Te", "Mo", "Te", "Te", "Mo", "Te", "Te", "Mo", "Te", "Te", "Mo", "Te", "Te", "Sn", "Sn", "Sn", "Sn", "Sn", "Sn", "Sn", "Sn", "Sn", "Sn", "Sn", "Sn", "Sn", "Sn", "Sn", "Sn", "Sn", "Sn", "Sn", "Sn", "Sn", "Sn", "Sn", "Sn", "Sn", "Sn", "Sn", "Sn", "Sn", "Sn", "Sn", "Sn", "Sn", "Sn", "Sn", "Sn", "Sn", "Sn", "Sn", "Sn", "Sn", "Sn", "Sn", "Sn", "Sn", "Sn", "Sn", "Sn", "Sn", "Sn", "Sn", "Sn", "Sn", "Sn", "Sn", "Sn", "Sn", "Sn", "Sn", "Sn", "Sn", "Sn", "Sn", "Sn"], "positions_A": [[-5.715, -15.826, 20.853], [-5.713, -13.783, 22.644], [-5.71, -13.782, 19.055], [-7.486, -12.756, 20.847], [-7.482, -10.721, 22.648], [-7.482, -10.709, 19.047], [-9.252, -9.695, 20.858], [-9.252, -7.656, 22.654], [-9.252, -7.65, 19.056], [-3.938, -12.764, 20.854], [-3.941, -10.724, 22.652], [-3.935, -10.717, 19.062], [-5.713, -9.696, 20.857], [-5.711, -7.659, 22.656], [-5.711, -7.652, 19.061], [-7.484, -6.634, 20.863], [-7.482, -4.59, 22.652], [-7.48, -4.594, 19.063], [-0.396, -12.766, 20.858], [-0.397, -10.724, 22.653], [-0.403, -10.722, 19.055], [-2.168, -9.697, 20.863], [-2.168, -7.658, 22.658], [-2.171, -7.66, 19.056], [-3.938, -6.637, 20.865], [-3.939, -4.594, 22.656], [-3.933, -4.6, 19.059], [-5.707, -3.574, 20.86], [-5.708, -1.53, 22.651], [-5.701, -1.533, 19.06], [1.364, -9.695, 20.854], [1.37, -7.654, 22.647], [1.359, -7.651, 19.045], [-0.404, -6.632, 20.858], [-0.4, -4.592, 22.654], [-0.402, -4.592, 19.051], [-2.168, -3.572, 20.862], [-2.169, -1.529, 22.654], [-2.164, -1.533, 19.053], [-0.404, -0.502, 20.86], [-0.403, 1.541, 22.65], [-0.408, 1.539, 19.052], [-0.115, 0.376, 15.6], [-4.981, -4.194, 15.596], [0.77, -2.683, 15.617], [-4.093, -7.276, 15.59], [1.653, -5.733, 15.606], [-3.205, -10.323, 15.622], [2.542, -8.802, 15.598], [-2.327, -13.368, 15.635], [-2.098, -3.465, 15.587], [-6.963, -8.078, 15.598], [-1.216, -6.518, 15.612], [-6.074, -11.15, 15.586], [-0.328, -9.566, 15.615], [-5.182, -14.239, 15.613], [0.555, -12.643, 15.598], [-7.844, -5.036, 15.633], [-2.434, -2.297, 12.833], [-7.299, -6.894, 12.833], [-1.549, -5.362, 12.833], [-6.415, -9.959, 12.833], [-0.664, -8.426, 12.833], [-5.53, -13.024, 12.833], [0.221, -11.491, 12.833], [-4.645, -16.088, 12.833], [-4.645, -5.362, 12.832], [-9.51, -9.959, 12.832], [-3.76, -8.426, 12.832], [-8.626, -13.023, 12.832], [-2.875, -11.491, 12.832], [-7.741, -16.088, 12.832], [-1.991, -14.556, 12.832], [-10.395, -6.894, 12.832], [-4.867, -4.594, 9.881], [0.884, -3.062, 9.881], [-3.982, -7.659, 9.881], [1.768, -6.127, 9.881], [-3.098, -10.724, 9.881], [2.653, -9.191, 9.881], [-2.213, -13.788, 9.881], [3.538, -12.256, 9.881], [-7.078, -7.659, 9.881], [-1.328, -6.126, 9.881], [-6.194, -10.724, 9.881], [-0.443, -9.191, 9.881], [-5.309, -13.788, 9.881], [0.442, -12.256, 9.881], [-4.424, -16.853, 9.881], [-2.212, -3.062, 9.881], [-7.3, -6.892, 7.0], [-1.55, -5.359, 7.0], [-6.416, -9.956, 7.0], [-0.665, -8.424, 7.0], [-5.531, -13.021, 7.0], [0.219, -11.488, 7.0], [-4.646, -16.086, 7.0], [-2.435, -2.294, 7.0], [1.105, -3.827, 7.0], [-3.761, -8.424, 7.0], [1.989, -6.891, 7.0], [-2.876, -11.488, 7.0], [2.874, -9.956, 7.0], [-1.992, -14.553, 7.0], [0.22, -0.762, 7.0], [-4.646, -5.359, 7.0]]}, "structure_after_dft": {"cell_A": [[-10.616, -6.129, 0.0], [3.539, -12.259, 0.0], [0.0, 0.0, 29.658]], "symbols": ["Mo", "Te", "Te", "Mo", "Te", "Te", "Mo", "Te", "Te", "Mo", "Te", "Te", "Mo", "Te", "Te", "Mo", "Te", "Te", "Mo", "Te", "Te", "Mo", "Te", "Te", "Mo", "Te", "Te", "Mo", "Te", "Te", "Mo", "Te", "Te", "Mo", "Te", "Te", "Mo", "Te", "Te", "Mo", "Te", "Te", "Sn", "Sn", "Sn", "Sn", "Sn", "Sn", "Sn", "Sn", "Sn", "Sn", "Sn", "Sn", "Sn", "Sn", "Sn", "Sn", "Sn", "Sn", "Sn", "Sn", "Sn", "Sn", "Sn", "Sn", "Sn", "Sn", "Sn", "Sn", "Sn", "Sn", "Sn", "Sn", "Sn", "Sn", "Sn", "Sn", "Sn", "Sn", "Sn", "Sn", "Sn", "Sn", "Sn", "Sn", "Sn", "Sn", "Sn", "Sn", "Sn", "Sn", "Sn", "Sn", "Sn", "Sn", "Sn", "Sn", "Sn", "Sn", "Sn", "Sn", "Sn", "Sn", "Sn", "Sn"], "positions_A": [[-5.712, -15.824, 20.897], [-5.716, -13.781, 22.689], [-5.712, -13.779, 19.102], [-7.487, -12.758, 20.892], [-7.485, -10.719, 22.692], [-7.486, -10.711, 19.098], [-9.255, -9.696, 20.9], [-9.252, -7.654, 22.696], [-9.249, -7.651, 19.104], [-3.94, -12.766, 20.899], [-3.944, -10.724, 22.695], [-3.94, -10.721, 19.109], [-5.715, -9.697, 20.9], [-5.714, -7.659, 22.701], [-5.712, -7.654, 19.107], [-7.48, -6.634, 20.905], [-7.483, -4.589, 22.696], [-7.478, -4.591, 19.111], [-0.395, -12.768, 20.902], [-0.399, -10.723, 22.696], [-0.404, -10.724, 19.106], [-2.171, -9.703, 20.905], [-2.17, -7.66, 22.701], [-2.178, -7.661, 19.106], [-3.942, -6.64, 20.91], [-3.937, -4.595, 22.702], [-3.937, -4.602, 19.108], [-5.705, -3.577, 20.907], [-5.708, -1.528, 22.695], [-5.703, -1.535, 19.112], [1.362, -9.694, 20.897], [1.365, -7.652, 22.691], [1.355, -7.649, 19.095], [-0.408, -6.632, 20.901], [-0.402, -4.592, 22.698], [-0.405, -4.592, 19.096], [-2.169, -3.573, 20.904], [-2.167, -1.529, 22.697], [-2.166, -1.533, 19.102], [-0.403, -0.502, 20.9], [-0.405, 1.544, 22.691], [-0.406, 1.543, 19.103], [-0.139, 0.475, 15.541], [-5.023, -4.05, 15.537], [0.735, -2.572, 15.556], [-4.128, -7.13, 15.535], [1.635, -5.61, 15.55], [-3.244, -10.165, 15.554], [2.531, -8.688, 15.534], [-2.373, -13.214, 15.561], [-2.078, -3.593, 15.528], [-6.927, -8.222, 15.554], [-1.182, -6.64, 15.549], [-6.032, -11.273, 15.532], [-0.291, -9.683, 15.552], [-5.136, -14.384, 15.537], [0.579, -12.76, 15.533], [-7.8, -5.197, 15.561], [-2.434, -2.297, 12.821], [-7.299, -6.894, 12.821], [-1.549, -5.362, 12.821], [-6.415, -9.959, 12.821], [-0.664, -8.426, 12.821], [-5.53, -13.024, 12.821], [0.221, -11.491, 12.821], [-4.645, -16.088, 12.821], [-4.645, -5.362, 12.821], [-9.51, -9.959, 12.821], [-3.76, -8.426, 12.821], [-8.626, -13.023, 12.821], [-2.875, -11.491, 12.821], [-7.741, -16.088, 12.821], [-1.991, -14.556, 12.821], [-10.395, -6.894, 12.821], [-4.867, -4.594, 9.852], [0.884, -3.062, 9.852], [-3.982, -7.659, 9.852], [1.768, -6.127, 9.852], [-3.098, -10.724, 9.852], [2.653, -9.191, 9.852], [-2.213, -13.788, 9.852], [3.538, -12.256, 9.852], [-7.078, -7.659, 9.852], [-1.328, -6.126, 9.852], [-6.194, -10.724, 9.852], [-0.443, -9.191, 9.852], [-5.309, -13.788, 9.852], [0.442, -12.256, 9.852], [-4.424, -16.853, 9.852], [-2.212, -3.062, 9.852], [-7.3, -6.892, 6.973], [-1.55, -5.359, 6.973], [-6.416, -9.956, 6.973], [-0.665, -8.424, 6.973], [-5.531, -13.021, 6.973], [0.219, -11.488, 6.973], [-4.646, -16.086, 6.973], [-2.435, -2.294, 6.973], [1.105, -3.827, 6.972], [-3.761, -8.424, 6.972], [1.989, -6.891, 6.972], [-2.876, -11.488, 6.972], [2.874, -9.956, 6.972], [-1.992, -14.553, 6.972], [0.22, -0.762, 6.972], [-4.646, -5.359, 6.972]]}}, {"contact_thickness": "5 planes", "contact_strains": [0.0233, 0.0009], "area_A2": 151.83, "weight": 0.5, "values": {"electron_barrier_eV": 0.439, "hole_barrier_eV": 0.937, "work_function_of_slab_underside_eV": 4.247, "vacuum_level_change_on_adding_sheet_eV": -0.11, "rigid_work_of_separation_J_per_m2": 0.425, "spacing_between_outer_planes_A": 3.367}, "largest_force_eV_per_A": 0.019, "structure_from_learned_potential": {"cell_A": [[-10.616, -6.129, 0.0], [3.539, -12.259, 0.0], [0.0, 0.0, 32.574]], "symbols": ["Mo", "Te", "Te", "Mo", "Te", "Te", "Mo", "Te", "Te", "Mo", "Te", "Te", "Mo", "Te", "Te", "Mo", "Te", "Te", "Mo", "Te", "Te", "Mo", "Te", "Te", "Mo", "Te", "Te", "Mo", "Te", "Te", "Mo", "Te", "Te", "Mo", "Te", "Te", "Mo", "Te", "Te", "Mo", "Te", "Te", "Sn", "Sn", "Sn", "Sn", "Sn", "Sn", "Sn", "Sn", "Sn", "Sn", "Sn", "Sn", "Sn", "Sn", "Sn", "Sn", "Sn", "Sn", "Sn", "Sn", "Sn", "Sn", "Sn", "Sn", "Sn", "Sn", "Sn", "Sn", "Sn", "Sn", "Sn", "Sn", "Sn", "Sn", "Sn", "Sn", "Sn", "Sn", "Sn", "Sn", "Sn", "Sn", "Sn", "Sn", "Sn", "Sn", "Sn", "Sn", "Sn", "Sn", "Sn", "Sn", "Sn", "Sn", "Sn", "Sn", "Sn", "Sn", "Sn", "Sn", "Sn", "Sn", "Sn", "Sn", "Sn", "Sn", "Sn", "Sn", "Sn", "Sn", "Sn", "Sn", "Sn", "Sn", "Sn", "Sn", "Sn", "Sn", "Sn", "Sn"], "positions_A": [[-14.012, -20.454, 23.767], [-14.007, -18.414, 25.56], [-14.019, -18.408, 21.959], [-15.781, -17.391, 23.774], [-15.777, -15.351, 25.569], [-15.78, -15.349, 21.967], [-17.547, -14.331, 23.778], [-17.546, -12.287, 25.569], [-17.542, -12.293, 21.968], [-12.245, -17.386, 23.762], [-12.241, -15.352, 25.563], [-12.241, -15.339, 21.963], [-14.012, -14.325, 23.774], [-14.012, -12.287, 25.57], [-14.011, -12.28, 21.971], [-15.781, -11.263, 23.775], [-15.78, -9.219, 25.563], [-15.783, -9.221, 21.967], [-8.698, -17.394, 23.77], [-8.7, -15.355, 25.566], [-8.696, -15.348, 21.976], [-10.472, -14.326, 23.773], [-10.472, -12.29, 25.572], [-10.47, -12.282, 21.978], [-12.243, -11.265, 23.779], [-12.243, -9.22, 25.568], [-12.239, -9.225, 21.98], [-14.014, -8.198, 23.769], [-14.011, -6.155, 25.559], [-14.008, -6.155, 21.971], [-6.93, -14.327, 23.777], [-6.928, -12.288, 25.572], [-6.934, -12.287, 21.972], [-8.7, -11.264, 23.782], [-8.7, -9.223, 25.574], [-8.696, -9.23, 21.973], [-10.467, -8.204, 23.777], [-10.468, -6.158, 25.566], [-10.461, -6.163, 21.974], [-8.696, -5.137, 23.773], [-8.696, -3.093, 25.565], [-8.703, -3.093, 21.968], [-0.116, 0.43, 18.554], [-4.982, -4.214, 18.525], [0.767, -2.655, 18.511], [-4.1, -7.27, 18.545], [1.656, -5.74, 18.512], [-3.214, -10.321, 18.525], [2.544, -8.781, 18.55], [-2.324, -13.395, 18.518], [-2.098, -3.486, 18.566], [-6.972, -8.039, 18.522], [-1.218, -6.525, 18.525], [-6.089, -11.088, 18.555], [-0.326, -9.604, 18.515], [-5.2, -14.136, 18.549], [0.566, -12.694, 18.549], [-7.855, -4.957, 18.528], [-2.434, -2.297, 15.76], [-7.299, -6.894, 15.76], [-1.549, -5.362, 15.76], [-6.415, -9.959, 15.76], [-0.664, -8.426, 15.76], [-5.53, -13.024, 15.76], [0.221, -11.491, 15.76], [-4.645, -16.088, 15.76], [-4.645, -5.362, 15.76], [-9.51, -9.959, 15.76], [-3.76, -8.426, 15.76], [-8.626, -13.023, 15.76], [-2.875, -11.491, 15.76], [-7.741, -16.088, 15.76], [-1.991, -14.556, 15.76], [-10.395, -6.894, 15.76], [-4.867, -4.594, 12.808], [0.884, -3.062, 12.808], [-3.982, -7.659, 12.808], [1.768, -6.127, 12.808], [-3.098, -10.724, 12.808], [2.653, -9.191, 12.808], [-2.213, -13.788, 12.808], [3.538, -12.256, 12.808], [-7.078, -7.659, 12.808], [-1.328, -6.126, 12.808], [-6.194, -10.724, 12.808], [-0.443, -9.191, 12.808], [-5.309, -13.788, 12.808], [0.442, -12.256, 12.808], [-4.424, -16.853, 12.808], [-2.212, -3.062, 12.808], [-7.3, -6.892, 9.882], [-1.55, -5.359, 9.882], [-6.416, -9.956, 9.882], [-0.665, -8.424, 9.882], [-5.531, -13.021, 9.882], [0.219, -11.488, 9.882], [-4.646, -16.086, 9.882], [-2.435, -2.294, 9.882], [1.105, -3.827, 9.882], [-3.761, -8.424, 9.882], [1.989, -6.891, 9.882], [-2.876, -11.488, 9.882], [2.874, -9.956, 9.882], [-1.992, -14.553, 9.882], [0.22, -0.762, 9.882], [-4.646, -5.359, 9.882], [0.882, -3.059, 7.0], [-3.984, -7.656, 7.0], [1.767, -6.124, 7.0], [-3.099, -10.721, 7.0], [2.652, -9.189, 7.0], [-2.214, -13.786, 7.0], [3.536, -12.253, 7.0], [-4.868, -4.592, 7.0], [-1.329, -6.124, 7.0], [-6.195, -10.721, 7.0], [-0.444, -9.188, 7.0], [-5.31, -13.786, 7.0], [0.44, -12.253, 7.0], [-4.425, -16.85, 7.0], [-2.214, -3.059, 7.0], [-7.079, -7.656, 7.0]]}, "structure_after_dft": {"cell_A": [[-10.616, -6.129, 0.0], [3.539, -12.259, 0.0], [0.0, 0.0, 32.574]], "symbols": ["Mo", "Te", "Te", "Mo", "Te", "Te", "Mo", "Te", "Te", "Mo", "Te", "Te", "Mo", "Te", "Te", "Mo", "Te", "Te", "Mo", "Te", "Te", "Mo", "Te", "Te", "Mo", "Te", "Te", "Mo", "Te", "Te", "Mo", "Te", "Te", "Mo", "Te", "Te", "Mo", "Te", "Te", "Mo", "Te", "Te", "Sn", "Sn", "Sn", "Sn", "Sn", "Sn", "Sn", "Sn", "Sn", "Sn", "Sn", "Sn", "Sn", "Sn", "Sn", "Sn", "Sn", "Sn", "Sn", "Sn", "Sn", "Sn", "Sn", "Sn", "Sn", "Sn", "Sn", "Sn", "Sn", "Sn", "Sn", "Sn", "Sn", "Sn", "Sn", "Sn", "Sn", "Sn", "Sn", "Sn", "Sn", "Sn", "Sn", "Sn", "Sn", "Sn", "Sn", "Sn", "Sn", "Sn", "Sn", "Sn", "Sn", "Sn", "Sn", "Sn", "Sn", "Sn", "Sn", "Sn", "Sn", "Sn", "Sn", "Sn", "Sn", "Sn", "Sn", "Sn", "Sn", "Sn", "Sn", "Sn", "Sn", "Sn", "Sn", "Sn", "Sn", "Sn", "Sn", "Sn"], "positions_A": [[-14.012, -20.453, 23.678], [-14.011, -18.408, 25.47], [-14.021, -18.409, 21.874], [-15.784, -17.387, 23.678], [-15.778, -15.348, 25.48], [-15.779, -15.342, 21.88], [-17.543, -14.325, 23.686], [-17.544, -12.284, 25.484], [-17.536, -12.283, 21.888], [-12.25, -17.382, 23.669], [-12.243, -15.347, 25.474], [-12.25, -15.333, 21.878], [-14.014, -14.319, 23.685], [-14.008, -12.281, 25.486], [-14.011, -12.276, 21.889], [-15.775, -11.258, 23.691], [-15.779, -9.211, 25.478], [-15.782, -9.22, 21.885], [-8.698, -17.392, 23.674], [-8.704, -15.35, 25.472], [-8.699, -15.343, 21.892], [-10.476, -14.323, 23.679], [-10.47, -12.286, 25.482], [-10.473, -12.279, 21.887], [-12.239, -11.263, 23.688], [-12.24, -9.214, 25.476], [-12.237, -9.222, 21.896], [-14.012, -8.196, 23.676], [-14.015, -6.148, 25.465], [-14.012, -6.149, 21.887], [-6.928, -14.326, 23.684], [-6.93, -12.285, 25.48], [-6.936, -12.286, 21.884], [-8.7, -11.265, 23.687], [-8.696, -9.22, 25.482], [-8.691, -9.227, 21.888], [-10.461, -8.203, 23.684], [-10.468, -6.154, 25.474], [-10.457, -6.159, 21.896], [-8.69, -5.131, 23.685], [-8.698, -3.089, 25.48], [-8.7, -3.089, 21.885], [-0.08, 0.345, 18.497], [-4.916, -4.477, 18.538], [0.801, -2.754, 18.477], [-4.037, -7.529, 18.538], [1.68, -5.831, 18.483], [-3.145, -10.594, 18.539], [2.567, -8.865, 18.5], [-2.258, -13.668, 18.539], [-2.124, -3.388, 18.511], [-7.049, -7.752, 18.534], [-1.249, -6.425, 18.498], [-6.166, -10.813, 18.556], [-0.362, -9.49, 18.486], [-5.264, -13.864, 18.57], [0.534, -12.588, 18.498], [-7.913, -4.676, 18.546], [-2.434, -2.297, 15.72], [-7.299, -6.894, 15.72], [-1.549, -5.362, 15.72], [-6.415, -9.959, 15.72], [-0.664, -8.426, 15.72], [-5.53, -13.024, 15.72], [0.221, -11.491, 15.72], [-4.645, -16.088, 15.72], [-4.645, -5.362, 15.719], [-9.51, -9.959, 15.719], [-3.76, -8.426, 15.719], [-8.626, -13.023, 15.719], [-2.875, -11.491, 15.719], [-7.741, -16.088, 15.719], [-1.991, -14.556, 15.719], [-10.395, -6.894, 15.719], [-4.867, -4.594, 12.856], [0.884, -3.062, 12.856], [-3.982, -7.659, 12.856], [1.768, -6.127, 12.856], [-3.098, -10.724, 12.856], [2.653, -9.191, 12.856], [-2.213, -13.788, 12.856], [3.538, -12.256, 12.856], [-7.078, -7.659, 12.855], [-1.328, -6.126, 12.855], [-6.194, -10.724, 12.855], [-0.443, -9.191, 12.855], [-5.309, -13.788, 12.855], [0.442, -12.256, 12.855], [-4.424, -16.853, 12.855], [-2.212, -3.062, 12.855], [-7.3, -6.892, 9.976], [-1.55, -5.359, 9.976], [-6.416, -9.956, 9.976], [-0.665, -8.424, 9.976], [-5.531, -13.021, 9.976], [0.219, -11.488, 9.976], [-4.646, -16.086, 9.976], [-2.435, -2.294, 9.976], [1.105, -3.827, 9.976], [-3.761, -8.424, 9.976], [1.989, -6.891, 9.976], [-2.876, -11.488, 9.976], [2.874, -9.956, 9.976], [-1.992, -14.553, 9.976], [0.22, -0.762, 9.976], [-4.646, -5.359, 9.976], [0.882, -3.059, 7.139], [-3.984, -7.656, 7.139], [1.767, -6.124, 7.139], [-3.099, -10.721, 7.139], [2.652, -9.189, 7.139], [-2.214, -13.786, 7.139], [3.536, -12.253, 7.139], [-4.868, -4.592, 7.139], [-1.329, -6.124, 7.139], [-6.195, -10.721, 7.139], [-0.444, -9.188, 7.139], [-5.31, -13.786, 7.139], [0.44, -12.253, 7.139], [-4.425, -16.85, 7.139], [-2.214, -3.059, 7.139], [-7.079, -7.656, 7.139]]}}], "run_times": ["starting structure from the learned potential PET-MAD, 2 runs (106 to 122 atoms): 39 s each on 16 vCPUs (AMD EPYC, Intel Xeon).", "r²SCAN+rVV10 relaxation in our DFT code, 2 runs (106 to 122 atoms): 805 to 876 s each on 60 vCPUs (AMD EPYC).", "r²SCAN+rVV10 single point in our DFT code, 2 runs (106 to 122 atoms): 224 to 312 s each on 60 vCPUs (AMD EPYC).", "r²SCAN+rVV10 single points on the whole and its two parts in our DFT code, 2 runs (106 to 122 atoms): 253 to 427 s each on 60 vCPUs (AMD EPYC).", "single point in r²SCAN+rVV10, in our DFT code, 2 runs (64 to 80 atoms): 169 to 209 s each on 16 vCPUs (Intel Xeon)."]}